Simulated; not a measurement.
{"formula": "AgSbS2", "space_group": "C2/c", "property": "point defect", "of": {"defect": "Te on Sb's site"}, "method": {"name": "r²SCAN supercell at one k-point, searched from several starting structures in PBEsol, corrected for its size, and set against HSE06's band edges", "program": "VASP 6.6.1, with our DFT code for the band edges and the permittivity, and pydefect 0.10.1 for the correction", "known_error": "Twenty donors' levels were 0.15 eV from measured ones on average, but the seven deeper than 0.1 eV were 0.4 off and the worst 1.4; formation energies were 0.5 eV off for Schottky and Frenkel pairs, nearly all in halides, and a like calculation of neutral oxygen vacancies was 0.8 eV off."}, "notes": ["Charges from +1 to −1 were calculated, in a supercell of 80 atoms whose images lie 12.8 Å apart. There, at one mean-value k-point, away from Γ, VASP relaxed ten defect structures with PBEsol, and then, with r²SCAN, the best at each charge that the defect held. A relaxation stops, often at its first step in the second functional, once it is predicted to gain under 4 meV more in the first or 8 meV in the second, and that gain is counted. One that runs out of steps may have up to 50 meV left. The size correction (after Kumagai and Oba) uses a static permittivity of 11 to 21 by axis.", "Only the nearest neighbours are listed, so longer bonds may be left out.", "The remaining notes are on the crystal's structure and ground state.", "r²SCAN puts Cu's and Ag's filled d levels too high, so such a compound's gap is typically 0.6 to 1.1 eV too narrow, and can close."], "caution": "The crystal's structure or ground state is in some doubt; see the notes after the results.", "structure": {"cell": {"a": 12.796, "b": 4.627, "c": 13.274, "beta": 98.65}, "sites": [["Ag", "4a", 0, 0, 0], ["Ag", "4e", 0, 0.4918, 0.25], ["Sb", "8f", 0.2451, 0.0244, 0.8722], ["S", "8f", 0.1087, 0.3075, 0.4142], ["S", "8f", 0.1439, 0.1522, 0.699]], "relaxed_in": "r²SCAN", "starting_structure": "a measured one from the Crystallography Open Database"}, "values": {"host_band_gap_eV": 2.12, "stable_charges": [1, -1], "transition_levels": [{"charges": "+1/-1", "above_valence_band_eV": 1.14, "below_conduction_band_eV": 0.99}], "formation_energy_with_fermi_level_at_valence_band_top_eV": {"+1": -0.46, "0": 0.81, "-1": 1.81}, "formation_energy_with_fermi_level_in_mid_gap_eV": 0.6, "growth_for_these_energies": {"favours_the_defect": "most", "chemical_potentials_from_elements_at_0_K_eV": {"Te": 0.0, "Sb": -0.79}, "in_equilibrium_with": ["elemental S", "elemental Te", "solid Ag₂TeS₃ from the Materials Project"]}, "capture_of_a_carrier": {"charge_before": 0, "captures": "electron", "zero_phonon_line_eV": 1.12, "relaxation_energy_eV": 0.77, "mean_phonon_energy_meV": 15, "huang_rhys_factor": null, "classical_barrier_to_nonradiative_capture_eV": 0.04, "emission_peak_if_radiative_eV": null, "emission_width_at_300_K_eV": null}}, "ground_state": {"method": "r²SCAN", "program": "our DFT code", "energy_above_hull_meV_per_atom": 0, "magnetic_order": "none"}, "notes_on_the_results": {"notes": ["Aligned by the mean electrostatic potential, HSE06's valence-band top lies 0.39 eV below r²SCAN's, and its conduction-band bottom 0.14 eV above r²SCAN's, whose gap is 1.59 eV with the supercell's settings. These values leave out spin–orbit coupling, which narrows the ground state's gap by 0.03 eV. Unless it is said below, a deep level stays put while those edges move, so its depth changes by that edge's shift.", "The level (+1/−1) takes more than one electron at once (negative U), and there the charge 0 lies 0.13 eV higher.", "At a charge of +1, it has 3 S at 2.39 to 2.48 Å, where Sb had 3 S at 2.45 to 2.53 Å. At a charge of −1, it has 3 S at 2.44 to 2.67 Å and 1 Ag at 2.89 Å, where Sb had 3 S at 2.45 to 2.53 Å, and lies 1.2 Å off the site, and one S atom has moved 1.0 Å away from the defect's site.", "At a charge of 0 the defect can capture an electron from the conduction-band bottom, which frees 1.12 eV. The atoms then move, by 17.9 amu^½ Å in mass-weighted distance, and give 0.77 eV to phonons, so the emission peaks at 0.35 eV. Of that relaxation, 0.11 eV is the correction for the cell's size, mostly for the ions' polarisation beyond it. The motion and its forces are only those within the cell. By the forces that set off that motion, the phonons' mean energy is 15 meV, and so the Huang–Rhys factor is 53. That makes the band 0.25 eV wide at half its height in the cold, and 0.48 eV at 300 K. The two states' parabolas cross 0.04 eV up, which is the classical barrier to capture without light. Any error in HSE06's gap passes into these energies. This capture is at the level (0/−1), 1.00 eV above the valence-band top and 1.12 eV below the conduction-band bottom. That isn't among the levels above, since the state at a charge of 0 misses being stable by 0.13 eV where it comes nearest. In that state, with one unpaired electron and 65% of the atoms' spin on one Te and one S, it has 2 S at 2.41 Å, where Sb had 3 S at 2.45 to 2.53 Å (of which 1 S is now 2.96 Å away). Stiff modes rule the phonons' mean energy, and far softer ones the atoms' motion, so that Huang–Rhys factor can't be trusted. By these energies so much of what the capture frees goes to phonons that it would hardly give light, so its peak and width are only for information. In our tests in GaN, this method's emission peaks were 0.15 to 0.9 eV too low.", "With the Fermi level less than 0.46 eV above the valence-band top, or less than 0.31 eV below the conduction-band bottom, its energy is below zero, so it would form until it had pushed the Fermi level back.", "The remaining notes are on the crystal's structure and ground state.", "Learned potentials relaxed some other structures of this formula and put them higher, and DFT didn't calculate them, so one may still be lower."]}, "run_times": {"this_property": ["Our DFT code, r²SCAN single point (16 atoms, 30 k-points): 12 s on 4 vCPUs (AMD EPYC).", "Our DFT code, HSE06 single point with band energies (16 atoms, 30 k-points, bands at 4 k-points): 2.3 min on 16 vCPUs (AMD EPYC).", "Our DFT code, r²SCAN single point with band energies (16 atoms, 60 k-points, bands at 4 k-points): 20 s on 4 vCPUs (AMD EPYC).", "Our DFT code, r²SCAN DFPT Γ-point phonons, permittivity and Born charges with their ground state (16 atoms, 40 k-points, further k-points of its own for the field's response): 3.3 min on 16 vCPUs (AMD EPYC).", "pydefect, finite-size charge corrections, 11 runs: 2 to 3 s each on 4 vCPUs, summing to 27 s.", "Its runs, timed or not, include those on the perfect crystal, and any on an element, but not those behind its hull of competing phases."]}}